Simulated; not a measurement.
{"formula": "Ba3Nb2O7", "space_group": "I4/mmm", "property": "relaxed structure and formation energy", "method": {"name": "r²SCAN", "program": "dft", "known_error": "On oxides and halides in our tests, it missed measured formation enthalpies by 0.07 eV per atom and volumes by 1% on average. Its competing phases and elements may have used any of our builds. Put on one zero, their energies agreed within 0.13 meV per atom in nine of ten, but about one magnetic run in fifty ended in another state."}, "notes": ["A learned potential took the relaxation's first steps, and DFT finished it. No distortion of lower symmetry was looked for, except any that an order of spins or orbitals brings, so the crystal may be unstable against one.", "The hull is built from a list of measured and predicted phases of these elements, in the same method. Most of those were relaxed by a learned potential and then loosely by DFT, which in a few left the potential's cell as it was.", "In our tests the cohesive energies of 22 transition metals missed by 0.4 eV per atom on average, and a compound carries its elements' errors in proportion.", "The states at the Fermi level are averaged over about 0.1 eV.", "A label such as Ba1 counts that element's sites, in the structure's order.", "The formation energy is relative to bcc Ba, bcc Nb and O₂ molecules.", "Our list of phases has no other structure of this formula, so none was compared."], "values": {"formation_energy_eV_per_atom": -3.067, "energy_above_hull_meV_per_atom": 0, "cohesive_energy_eV_per_atom": 6.31, "band_gap_eV": 0.0, "states_at_fermi_level_per_eV_per_atom": 0.23, "unenhanced_sommerfeld_coefficient_mJ_per_K2_per_mol_of_atoms": 0.54, "density_g_per_cm3": 6.5, "volume_Å3_per_atom": 15.12, "magnetic_order": "none", "dimensions_of_bonding": 3, "is_polar": false, "nearest_neighbours_Å": {"Nb–O": 2.05, "Ba–O": 2.68}, "neighbours": {"Ba1": "12 O (4 at 2.89 and 8 at 2.90 Å) [BaO₁₂ cuboctahedron]", "Ba2": "9 O (1 at 2.68, 4 at 2.84 and 4 at 2.90 Å)", "Nb": "6 O (4 at 2.05, 1 at 2.06 and 1 at 2.07 Å) [NbO₆ octahedron]", "O1": "2 Nb at 2.06 Å (180° apart) and 4 Ba at 2.89 Å", "O2": "1 Nb at 2.07 Å and 5 Ba (1 at 2.68 and 4 at 2.90 Å)", "O3": "2 Nb at 2.05 Å (180° apart) and 4 Ba (2 at 2.84 and 2 at 2.90 Å)"}, "shortest_distances_of_other_pairs_Å": {"Ba–Nb": 3.5}, "lowest_mixture_of_other_formulas": [{"formula": "Ba4Nb3O10", "space_group": "I4/mmm", "share_of_atoms": 0.797, "formation_energy_eV_per_atom": -3.081, "structure_is_from": "Alexandria"}, {"formula": "Ba6Nb2O11", "space_group": "P1", "share_of_atoms": 0.198, "formation_energy_eV_per_atom": -3.081, "structure_is_by_analogy": true}, {"formula": "Nb", "share_of_atoms": 0.005}], "energy_above_that_mixture_meV_per_atom": -2}, "structure": {"cell": {"a": 4.093, "c": 21.657}, "sites": [["Ba", "2a", 0, 0, 0], ["Ba", "4e", 0, 0, 0.1857], ["Nb", "4e", 0, 0, 0.405], ["O", "2b", 0, 0, 0.5], ["O", "4e", 0, 0, 0.3095], ["O", "8g", 0, 0.5, 0.095]], "relaxed_in": "r²SCAN", "before_relaxation": {"source": "a calculated one, made by putting other elements into a structure from the Materials Project or the Crystallography Open Database and relaxing it with the learned potential PET-OMat", "space_group": "I4/mmm", "cell": {"a": 4.155, "c": 21.846}, "sites": [["Ba", "2a", 0, 0, 0], ["Ba", "4e", 0, 0, 0.185], ["Nb", "4e", 0, 0, 0.4045], ["O", "2b", 0, 0, 0.5], ["O", "4e", 0, 0, 0.3088], ["O", "8g", 0, 0.5, 0.0954]]}}, "notes_on_the_results": {"notes": ["Through its 12 O, Ba1 shares faces with 6 Ba and 8 Nb, and corners with 12 Ba. Through its 9 O, Ba2 shares faces with 5 Ba and 4 Nb, edges with 4 Ba, and corners with 8 Ba and 1 Nb. Through its 6 O, Nb shares faces with 8 Ba, and corners with 1 Ba and 5 Nb (Nb–O–Nb 180°).", "The relaxed crystal is itself among the listed phases, one from OQMD.", "Weak moments appear on a coarse mesh of k-points, but not on the finest."]}, "run_times": {"relaxation_and_ground_state": ["The learned potential PET-MAD, first guess at the structure, which DFT may not use (12 atoms): 13 s on 4 vCPUs (AMD EPYC).", "r²SCAN single point, 12 runs: from 6 s (12 atoms, 100 k-points, spin-polarised, light settings) to 24 s (12 atoms, 576 k-points, spin-polarised) on 4 vCPUs, summing to 2.3 min.", "r²SCAN single point, 4 runs (spin-polarised): from 7 s (24 atoms, 64 k-points, light settings) to 10 s (24 atoms, 100 k-points, light settings) on 16 vCPUs (AMD EPYC), summing to 35 s.", "r²SCAN relaxation, 2 runs (12 atoms): 14 s (576 k-points, 5 steps) and 17 s (243 k-points, spin-polarised, 4 steps) on 4 vCPUs (AMD EPYC 9R45).", "r²SCAN single point with band energies (12 atoms, 256 k-points, bands at 119 k-points): 9 s on 4 vCPUs (AMD EPYC 9R05).", "Together these used 22 vCPU-minutes."]}}